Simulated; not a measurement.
{"material": "P4/nmm LaOF(001) on Pm-3m RuAl(100)", "what": "A dielectric film's permittivity, and the inverse capacitance of its ideal interface, calculated in r²SCAN+rVV10", "check_against_measurements": "The interface capacitance from this method failed its check against measurements, so it is only an ideal, abrupt interface's and shouldn't be taken for a real device's. On six measured capacitors it did worse than guessing, being about 60 m²/F too low for two of amorphous Al₂O₃, for which sapphire stood in, and from 7 too low to 9 too high for the others. The permittivities were far better than guessing, but also missed the bars that were set beforehand: the static one through a few crystals with soft modes, and the electronic one narrowly.", "cell": {"method": "Both lattices are from r²SCAN+rVV10 in VASP, and the electrode is strained to fit the film. This is the pair's smallest fit, whose faces needn't be those that would grow. The learned potential PET-MAD, with D3's dispersion, relaxed 32 placings and chose the endings and how the two lie. r²SCAN+rVV10 in our DFT code then relaxed the stack to 0.01 eV/Å, within any symmetry that it nearly had, and with the electrode's last 3 Å held where that potential left it. The DFT runs have no spin. It wasn't searched for unstable modes, and nothing tests whether the two would react.", "film": {"bulk_lattice_lengths_A": [4.059, 4.059, 5.797], "atoms": 24, "thickness_between_outer_atoms_A": 22.5, "plane_at_the_interface_before_relaxing": "1 F"}, "electrode": {"bulk_lattice_lengths_A": [2.979, 2.979, 2.979], "atoms": 16, "thickness_between_outer_atoms_A": 10.6, "plane_at_the_interface_before_relaxing": "2 Al", "strain_in_the_plane": "−3.6% and −3.6%"}, "shortest_distance_across": "1.84 Å, from the electrode's Al to the film's F"}, "definitions": "The permittivity is along the film's normal. For a film of thickness t, 1/C per area is t/(ε ε₀) plus this one interface's inverse capacitance, and a capacitor's other interface adds its own. t counts from where the film would begin if all its atoms had the density of its middle, and each Å by which that plane is moved into the film adds 11.29/ε m²/F. A negative value only means that the film acts thinner than t. The added oxide thickness is the same quantity in Å of SiO₂. The electrode's imperfect screening is included. A small part of that, the Fermi level's rise within its bands, was worked out from its levels outside the program. Here t counts from 1.47 Å above the electrode's highest atom. Our DFT code's own output counts t from the input's dielectric_boundary, midway between the two sides, and lacks that small part, so it prints another value.", "with_relaxed_ions": {"method": "r²SCAN+rVV10, on 7×7 k-points with 0.15 eV of Gaussian smearing. A charged sheet over the film draws in 3×10¹² electrons per cm², and the values come from a straight line through the potential's change in the film. The ions relax in its field, at 0 K, with the film free along its normal and in shear but clamped in its plane. Constant forces cancel those that the first relaxation left.", "program": "Our DFT code (PAW, 500 eV)", "known_error": "The permittivity was a median of 4% from measurements at room temperature, on 39 crystals, but four of the five measured above 30 came out 18 to 110% too high. The inverse capacitance failed its check, and in trials on about 40 stacks a thicker film, a tighter relaxation or an electrode's finer k-mesh moved it by up to 0.8 m²/F, but for one that then fell into another structure.", "warnings": ["Some of these results are doubtful; see the notes after them."], "errors_from_the_lines_bend_and_any_leak_alone": {"permittivity": 0.5, "inverse_capacitance_m2_per_F": 0.6}, "static_permittivity": 10.7, "inverse_interface_capacitance_m2_per_F": 0.2, "added_oxide_thickness_A": 0.1, "notes_on_the_results": {"warnings": ["The gate stack's results may be inaccurate because the permittivity varies by 4.8% near the middle of the film. Use a thicker film of one material."]}}, "with_frozen_ions": {"method": "r²SCAN+rVV10, on 7×7 k-points with 0.15 eV of Gaussian smearing. A charged sheet over the film draws in 3×10¹² electrons per cm², and the values come from a straight line through the potential's change in the film. The ions are frozen.", "program": "Our DFT code (PAW, 500 eV)", "known_error": "The permittivity was 5% too high on average, against 36 measured crystals. This inverse capacitance wasn't compared with measurements. A k-mesh twice as fine moved it by up to 0.3 m²/F on ten electrodes. VASP repeated it within 0.5 on five of the six stacks that had a value in both codes.", "warnings": ["Some of these results are doubtful; see the notes after them."], "errors_from_the_lines_bend_and_any_leak_alone": {"permittivity": 0.06, "inverse_capacitance_m2_per_F": 0.8}, "electronic_permittivity": 3.15, "inverse_interface_capacitance_m2_per_F": -3.1, "added_oxide_thickness_A": -1.1, "notes_on_the_results": {"warnings": ["The gate stack's results may be far off because 0.1% of the carriers leaked into the film. Try fewer carriers or a smaller smearing width. If the film atoms closest to the channel are conducting, move dielectric_boundary past them.", "The gate stack's results may be inaccurate because the permittivity varies by 1.9% near the middle of the film. Use a thicker film of one material."]}}, "bulk_crystal": {"method": "The dielectric response of the film's bulk crystal in r²SCAN+rVV10, along the film's normal, at 0 K and in a fixed cell", "program": "our DFT code", "known_error": "Against measurements, the electronic value was 5% too high on average (41 crystals). The static one was a median of 5% off (43), but up to 60% too high where a mode is soft, and over three times too high in rutile.", "pressure_at_this_lattice_GPa": 0.3, "static_permittivity": 10.7, "electronic_permittivity": 3.15}, "structure": {"about": "As relaxed above. The first 24 atoms are the film's.", "cell_in_the_plane_A": [[4.059, 0.0], [0.0, 4.059]], "symbols": "F La O O La F F La O O La F F La O O La F F La O O La F Ru Al Ru Al Ru Al Ru Al Ru Al Ru Al Ru Al Ru Al", "positions_A": "0.01 4.06 41.03; 4.08 2.03 39.69; 4.08 0.00 38.28; 2.05 2.03 38.56; 2.05 4.06 37.15; 0.02 0.00 35.45; 2.05 2.03 35.57; 0.02 2.03 33.86; 0.02 0.00 32.58; 2.05 2.03 32.62; 2.05 0.00 31.34; 0.02 0.00 29.69; 2.05 2.03 29.71; 0.02 2.03 28.05; 0.02 0.00 26.78; 2.05 2.03 26.81; 2.05 0.00 25.54; 0.02 0.00 23.86; 2.05 2.03 23.92; 4.09 2.03 22.25; 0.05 0.00 20.93; 2.05 2.03 21.06; 2.09 0.00 19.75; 3.00 2.03 18.48; 2.93 0.00 6.00; 2.93 2.03 7.49; 2.93 0.00 9.00; 2.93 2.03 10.55; 2.93 0.00 12.07; 2.93 2.03 13.62; 2.92 0.00 15.19; 2.94 2.03 16.64; 0.90 2.03 6.00; 0.90 0.00 7.49; 0.90 2.03 9.00; 0.90 0.00 10.55; 0.90 2.03 12.07; 0.90 0.00 13.61; 0.90 2.03 15.18; 0.89 0.00 16.53"}, "run_times": ["structure search with the learned potential PET-MAD and D3 (40 atoms): 84 s on 16 vCPUs (AMD EPYC).", "r²SCAN+rVV10 relaxation of the stack in our DFT code (40 atoms): 169 s on 16 vCPUs (AMD EPYC).", "r²SCAN+rVV10 gating of the stack with frozen ions in our DFT code (40 atoms): 212 s on 16 vCPUs (AMD EPYC).", "r²SCAN+rVV10 gating of the stack with relaxed ions in our DFT code (40 atoms): 936 s on 16 vCPUs (AMD EPYC).", "r²SCAN+rVV10 dielectric response of the bulk crystal in our DFT code (6 atoms): 29 s on 16 vCPUs (AMD EPYC)."]}